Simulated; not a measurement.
{"formula": "BaCaNi3", "space_group": "P3m1", "property": "magnetic ground state among collinear orders", "method": {"name": "r²SCAN+rVV10", "program": "dft", "known_error": "On metals of V to Ni other than oxides and halides in our tests, it told rightly whether a magnet has a net moment or is an antiferromagnet in 82 of 96, made strong magnets' net moments 14% too large on average, and gave moments to 13 of 22 that have no magnetic order. Its competing phases and elements may have used any of our builds. Put on one zero, their energies agreed within 0.13 meV per atom in nine of ten, but about one magnetic run in fifty ended in another state."}, "notes": ["The moments are spins alone, and a site's is that within a sphere whose radius is about 0.4 of its atom's shortest bond.", "A label such as Ni1 counts that element's sites, in the structure's order.", "Moments that are too large can reverse the polarisation's sign, as they do in iron.", "In our tests, without rVV10, r²SCAN made most magnetic metals' net moments too large, a few by over half. A weak moment can be several times too large, and even a large one may not be real."], "caution": "Some of these results are doubtful; see the notes after them.", "structure": {"cell": {"a": 4.056, "c": 8.593}, "sites": [["Ba", "1a", 0, 0, 0], ["Ca", "1b", "1/3", "2/3", 0.4506], ["Ni", "1a", 0, 0, 0.6734], ["Ni", "1b", "1/3", "2/3", 0.7528], ["Ni", "1c", "2/3", "1/3", 0.7037]], "relaxed_in": "r²SCAN+rVV10", "starting_structure": "a calculated one from the Open Quantum Materials Database"}, "values": {"magnetic_order": "ferromagnetic", "kind_of_order_is_decided_in_this_method": false, "net_moment_μB_per_formula_unit": 0.47, "magnetisation_T": 0.045, "site_moments_μB": {"Ni1": 0.25, "Ni2": 0.17, "Ni3": 0.37}, "spin_polarisation_at_fermi_level_percent": -38, "list_of_orders": [{"order": "spins opposed in all of the Ni1–Ni2 pairs at 8.25 Å", "energy_meV_per_magnetic_atom": -1.6}, {"order": "parallel spins", "energy_meV_per_magnetic_atom": 0}, {"order": "no moments", "energy_meV_per_magnetic_atom": 0.2}]}, "ground_state": {"method": "r²SCAN+rVV10", "program": "dft", "energy_above_hull_meV_per_atom": 62}, "notes_on_the_results": {"notes": ["By their coarse meshes of k-points, the list's energies can be several meV off.", "The polarisation is averaged over about 0.1 eV, and is negative since it favours the minority spin.", "The magnetic order is undecided, since the lowest states are too close to rank with confidence. One of them has opposed spins and no net moment, and the values are for another. DFT often gives a metal weak moments that the real one lacks, so this one's may not be real.", "This is the lowest state found from 17 collinear starts. The list's distances and energies, per magnetic atom, are from rougher runs with fewer k-points, on the structure relaxed from parallel spins. With the full k-points, and relaxed only where that promised a gain, the best other state lies 0.5 meV per magnetic atom higher. The atoms that count as magnetic here are 2/3 of the Ni."]}}